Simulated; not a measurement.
{"formula": "RbOs2O6", "space_group": "Fd-3m", "property": "altermagnetism and spin splitting", "method": {"name": "r²SCAN", "program": "dft", "known_error": "Its classing of a given order agreed with a second analysis for all 137 antiferromagnets in our tests, so it is as sure as the calculated order and structure."}, "notes": ["These values belong to the calculated collinear order, which may well not be the real one, and another order would have others.", "The values leave out spin–orbit coupling.", "The remaining notes are on the crystal's structure and ground state.", "Without a U, r²SCAN can turn an insulating oxide or halide with moments into a metal.", "The magnetic orders were compared without spin–orbit coupling, which is strong on Os, and can change which is lowest.", "r²SCAN can give a metal moments that are too large, or that the real one lacks, and can choose the wrong order."], "caution": "Some of these results are doubtful; see the notes after them.", "structure": {"origin_choice": 2, "cell": {"a": 10.113}, "sites": [["Rb", "8a", 0.125, 0.125, 0.125], ["Os", "16d", 0.5, 0.5, 0.5], ["O", "48f", 0.434, 0.125, 0.125]], "relaxed_in": "r²SCAN", "starting_structure": "a measured one from the Crystallography Open Database"}, "values": {"is_altermagnet": false, "largest_spin_moment_within_a_sphere_μB": 0.66, "best_other_order_less_best_altermagnet_meV_per_magnetic_atom": null}, "ground_state": {"method": "r²SCAN", "program": "dft", "energy_above_hull_meV_per_atom": 0, "magnetic_order": "antiferromagnetic"}, "notes_on_the_results": {"notes": ["In the calculated order, spins are opposed in 2/3 of the Os–Os pairs at 3.58 Å. The real crystal's pattern can be another.", "It isn't an altermagnet, since a translation takes one spin's atoms to the other's, which makes the two spins' bands the same at every k-point. Of the orders that were searched, the best altermagnet lies within 4 meV per Os of it, which is too close to rank. That compares the best order of each sort on the structure and k-points of the search's rougher runs, and so leaves out what each gains by relaxing. The two oppose about the same shares of the near pairs of spins, so a list of orders by those shares may show them as one.", "The remaining notes are on the crystal's structure and ground state.", "In its magnetic order, a distortion shifts atoms by up to 0.08 Å, which is averaged out in the structure that is given.", "Spin–orbit coupling takes the ground state's density of states at the Fermi level from 0.25 to 0.33 per eV per atom."]}}